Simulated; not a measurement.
{"formula": "Li3MnSbO6", "space_group": "C2", "property": "Bader charges", "method": {"name": "r²SCAN+U (U = 1.7 eV on Mn), with Bader's analysis of the density", "program": "our DFT code", "known_error": "In our tests on over 100 crystals, our DFT code's and VASP's mean charges of an element differed by 0.01 e in the median, and by about 0.3 e at most, in perchlorates, where our DFT code's match a calculation with all the electrons."}, "notes": ["Sites are numbered by element in the order of the structure's list, and are given only where an element's atoms differ by 0.05 e or more.", "A Bader charge is not an oxidation state: in a salt it's usually smaller, and in an alloy it also counts how the atoms share the space.", "Our own script averages the atoms' charges, and gives any maximum of the density on a bond between two like atoms of a non-metal or metalloid to those atoms.", "The values leave out spin–orbit coupling.", "The remaining notes are on the crystal's structure and ground state.", "In our tests on oxides, the gap in r²SCAN with a U missed measured ones by 0.5 eV on average, and was about as often too wide as too narrow.", "r²SCAN+U can choose the wrong magnetic order, or give one to a crystal that really has none."], "caution": "The crystal's structure or ground state is in some doubt; see the notes after the results.", "values": {"mean_charges_e": {"Li": 0.91, "Mn": 1.98, "Sb": 3.02, "O": -1.29}, "charges_of_unlike_sites_e": {"O1": -1.32, "O2": -1.26, "O3": -1.28}, "mean_basin_volumes_Å3": {"Li": 3.1, "Mn": 6.6, "Sb": 8.9, "O": 14.2}}, "structure": {"cell": {"a": 5.118, "b": 8.776, "c": 5.128, "beta": 107.35}, "sites": [["Li", "2a", 0, 0, 0], ["Li", "2a", 0, 0.3255, 0], ["Li", "2b", 0, 0.4609, 0.5], ["Mn", "2b", 0, 0.1287, 0.5], ["Sb", "2b", 0, 0.7904, 0.5], ["O", "4c", 0.2012, 0.961, 0.725], ["O", "4c", 0.2283, 0.2821, 0.7104], ["O", "4c", 0.2423, 0.1356, 0.2841]], "relaxed_in": "r²SCAN+U (U = 1.7 eV on Mn)", "starting_structure": "a calculated one from the Open Quantum Materials Database"}, "ground_state": {"method": "r²SCAN+U", "program": "our DFT code", "energy_above_hull_meV_per_atom": 48, "magnetic_order": "antiferromagnetic"}, "notes_on_the_results": {"notes": ["The remaining notes are on the crystal's structure and ground state.", "Another structure of this formula, one from OQMD in space group C2 too but with its atoms arranged differently, lies 8 meV per atom below the crystal."]}, "run_times": {"this_property": ["Our DFT code, r²SCAN+U single point with Bader charges (22 atoms, 180 k-points, spin-polarised): 95 s on 16 vCPUs (Intel Xeon)."]}}